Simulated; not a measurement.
{"formula": "CaSbAs", "space_group": "Cmcm", "property": "relaxed structure and formation energy", "method": {"name": "r²SCAN+rVV10", "program": "dft"}, "notes": ["A learned potential took the relaxation's first steps, and DFT finished it. No distortion of lower symmetry was looked for, except any that an order of spins or orbitals brings, so the crystal may be unstable against one.", "The values with spin–orbit coupling rest on a further run, with no atom moved. All the others leave it out.", "The hull is built from a list of measured and predicted phases of these elements, in the same method. Most of those were relaxed by a learned potential and then loosely by DFT, which in a few left the potential's cell as it was.", "The states at the Fermi level are averaged over about 0.1 eV.", "The formation energy is relative to fcc Ca, rhombohedral Sb and grey As.", "Our list of phases has no other structure of this formula, so none was compared."], "structure": {"cell": {"a": 4.306, "b": 16.96, "c": 4.191}, "sites": [["Ca", "4c", 0, 0.0974, 0.25], ["Sb", "4c", 0, 0.7435, 0.25], ["As", "4c", 0, 0.4573, 0.25]], "relaxed_in": "r²SCAN+rVV10", "before_relaxation": {"source": "a calculated one from the Alexandria database", "space_group": "Cmcm", "cell": {"a": 4.271, "b": 17.237, "c": 4.339}, "sites": [["Ca", "4c", 0, 0.0954, 0.25], ["Sb", "4c", 0, 0.7421, 0.25], ["As", "4c", 0, 0.4607, 0.25]]}}, "values": {"formation_energy_eV_per_atom": -0.801, "energy_above_hull_meV_per_atom": 60, "cohesive_energy_eV_per_atom": 3.49, "band_gap_eV": 0.0, "states_at_fermi_level_per_eV_per_atom": 0.32, "unenhanced_sommerfeld_coefficient_mJ_per_K2_per_mol_of_atoms": 0.75, "density_g_per_cm3": 5.14, "volume_Å3_per_atom": 25.51, "magnetic_order": "none", "formation_energy_with_spin_orbit_eV_per_atom": -0.803, "band_gap_with_spin_orbit_eV": 0.0, "states_at_fermi_level_with_spin_orbit_per_eV_per_atom": 0.32, "dimensions_of_bonding": 3, "is_polar": false, "nearest_neighbours_Å": {"As–As": 2.55, "Sb–Sb": 3.01, "Ca–As": 3.14}, "neighbours": {"Ca": "6 As (4 at 3.14 and 2 at 3.21 Å) and 4 Sb (2 at 3.28 and 2 at 3.42 Å)", "Sb": "4 Sb at 3.01 Å and 4 Ca (2 at 3.28 and 2 at 3.42 Å)", "As": "2 As at 2.55 Å (111° apart) and 6 Ca (4 at 3.14 and 2 at 3.21 Å)"}, "shortest_distances_of_other_pairs_Å": {"Ca–Ca": 3.91}, "lowest_mixture_of_other_formulas": [{"formula": "CaAs", "space_group": "P-62m", "share_of_atoms": 0.667, "formation_energy_eV_per_atom": -1.292, "structure_is_from": "the Materials Project"}, {"formula": "Sb", "share_of_atoms": 0.333}], "energy_above_that_mixture_meV_per_atom": 60}, "notes_on_the_results": {"notes": ["Through its 6 As, Ca shares faces with 4 Ca, edges with 6 Ca, and corners with 4 Ca (Ca–As–Ca 146°). That count leaves out Sb.", "No moments survive from a start with parallel spins."], "on_the_method": {"known_error": "On compounds with a large volume per atom in our tests, it missed measured formation enthalpies by 0.06 eV per atom and volumes by 1.7% on average. Its competing phases and elements may have used any of our builds. Put on one zero, their energies agreed within 0.13 meV per atom in nine of ten, but about one magnetic run in fifty ended in another state."}}, "run_times": {"relaxation_and_ground_state": ["The learned potential PET-MAD, first guess at the structure, which DFT may not use (6 atoms): 12 s on 4 vCPUs (AMD EPYC).", "r²SCAN+rVV10 single point, 4 runs (6 atoms): from 7 s (224 k-points, light settings) to 17 s (540 k-points) on 4 vCPUs (AMD EPYC), summing to 45 s.", "r²SCAN+rVV10 relaxation, 2 runs (6 atoms): 12 s (280 k-points, 6 steps) and 13 s (540 k-points, 4 steps) on 16 vCPUs (AMD EPYC).", "r²SCAN+rVV10 single point with band energies (6 atoms, 270 k-points, bands at 262 k-points): 5 s on 16 vCPUs (AMD EPYC).", "r²SCAN+rVV10 single point with density of states (6 atoms, 189 k-points, 1,512-point k-mesh for the density of states): 5 s on 16 vCPUs (AMD EPYC).", "r²SCAN+rVV10+SOC single point with density of states (6 atoms, 189 k-points, 1,512-point k-mesh for the density of states): 15 s on 16 vCPUs (AMD EPYC).", "Together these used 17 vCPU-minutes."]}}